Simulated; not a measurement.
{"material": "amorphous SiO₂/largely crystalline HfO₂ with an oxide layer of 75% Yb and 25% In", "family": "dipole layers between amorphous silica and largely crystalline hafnia", "design": {"dopant": "Yb", "codopant": "In", "share": 25}, "added_cations_1e14_per_cm2": {"In": 1.81, "Yb": 5.44}, "method": "Learned potentials made this structure. NEP89 quenched the two films, and PET-MAD relaxed them, and then, with every mass set to 25 u, melted the middle of the stack at 5000 K, held it at 3200 K for 4.5 ps, cooled it to 1400 K in 9 ps and then to 100 K, and relaxed it. r²SCAN in VASP at 420 eV (PAW, Γ point, dipole correction) then relaxed it for up to 12 steps, towards 0.12 eV/Å. Atoms tagged 0 stayed where the potentials put them, and those tagged 2 moved as one body. A threshold shift is the vacuum step of a blank, which is the same stack with a layer of HfO₂, less this stack's. The learned potential is poor for open 4f shells, so it melted Lu in place of Yb, and only the DFT relaxation tells the two apart. There Yb is trivalent, with its 4f electrons held in the core, so their levels are left out of the gap. Our DFT code has no PAW file of Eu, Gd or Yb with 4f in the core, so VASP calculated these cells. The undoped ones are our DFT code's.", "check_against_measurements": "This method missed its check: for six elements, differences between mean shifts were 0.32 V off, where 0.25 was allowed and predicting no change gives 0.44. That supports a large change's direction, and not its size. The other quantities are unchecked. No measured shift was compared for In. No measured shift was compared for Yb.", "limits": "There is no silicon channel, gate metal or fixed charge, and the layer was put at the interface by hand. The potentials have no explicit long-range electrostatics. PET-MAD's energies favour large dipoles more than r²SCAN's do, so it probably exaggerates differences between layers. The slab's free faces can set its gap. The melt's height is fixed by an assumed volume for each oxide, which the added thickness mostly repeats.", "note": "This is one small glass. Its step scatters from glass to glass by 0.6 to 1.2 V, depending on the layer, so only the mean of many is a prediction. A state's shares are of its weight inside VASP's PAW spheres, and another division would give other shares.", "zero_of_the_shifts": "The blank only adds HfO₂ to HfO₂, which should shift nothing, yet its vacuum step lies 0.26 ± 0.05 V from that of the stack with no layer, for an unknown cause. So the zero of these shifts is unsure by about that much, and those from the blank were mostly more negative than the measured ones. This layer's mean shift is negative from the blank and positive from the stack with no layer, so the calculation doesn't show which way it moves a threshold.", "threshold_shift_of_all_cells_V": {"mean": -0.165, "standard_error": 0.072, "cells": 125, "mean_from_the_stack_with_no_layer": 0.103}, "r2SCAN": {"vacuum_step_hafnia_less_silica_eV": -2.281, "slab_gap_eV": 3.882, "highest_filled_state_shares": {"Si": 0.0, "O": 0.93, "Hf": 0.0, "Yb": 0.06, "In": 0.0}, "lowest_empty_state_shares": {"Si": 0.0, "O": 0.14, "Hf": 0.86, "Yb": 0.0, "In": 0.0}, "threshold_shift_V": 0.738, "largest_force_left_eV_per_angstrom": 0.349, "dopants": {"In": {"effective_coordination_number": 4.3, "oxygen_bond_angstrom": 2.091, "share_of_its_oxygens_on_Si": 0.33, "share_of_its_oxygens_on_Hf": 0.33}, "Yb": {"effective_coordination_number": 4.84, "oxygen_bond_angstrom": 2.177, "share_of_its_oxygens_on_Si": 0.57, "share_of_its_oxygens_on_Hf": 0.39}}, "Si_O_Si_bridges": 40, "oxygens_on_one_Si": 16, "O_O_bonds": 0}, "structure_from_the_learned_potentials": {"cell_angstrom": [10.5, 10.5, 29.0], "elements": "Si O Si Si Si O O O O Si O O Si O O O O O Si O O Si O O Si Si O Si O Si O O O O Si O O Si O Si O O O Si Si O Si Si Si O Si O O O Si O O O O O O O O Si O O O O O Si O O Hf O Hf O O O O O O Hf O O O Hf Hf O Hf O O Hf Hf Hf O O Hf O Hf O O Hf Hf Hf O Hf O O O Hf O O Hf Hf Hf O O O O O O Hf O O Hf O O O O O O O O O O Hf O O Hf Hf O O O O Yb O In O O Yb In Yb O O O Yb O Yb O Yb O O O O", "tags": "00001001110001000001110011011001110110111000011011000011100110111100100022121212221221212222211121112112212222112212212112211122222111111211111111111111111111111111", "positions_angstrom": [[8.664, 9.329, 6.184], [10.185, 8.838, 6.123], [7.684, 6.596, 6.037], [7.259, 2.282, 8.463], [5.053, 1.86, 15.546], [2.057, 10.131, 6.105], [5.978, 1.662, 7.669], [2.73, 5.656, 11.465], [4.265, 3.688, 12.071], [2.853, 2.418, 8.991], [9.453, 3.037, 5.19], [3.985, 9.291, 7.58], [4.941, 5.082, 6.21], [1.445, 9.837, 10.507], [10.035, 4.465, 7.439], [1.264, 8.725, 8.169], [8.048, 9.364, 7.704], [1.68, 3.224, 8.236], [7.469, 8.053, 8.503], [1.693, 9.448, 13.08], [3.261, 7.908, 9.663], [0.738, 10.112, 11.981], [6.226, 5.941, 5.694], [8.746, 0.332, 5.574], [5.334, 4.403, 9.114], [4.301, 5.271, 11.755], [8.416, 2.32, 7.348], [6.083, 0.35, 10.624], [4.255, 3.209, 9.102], [5.539, 1.998, 6.123], [4.389, 0.881, 5.853], [2.961, 1.785, 13.057], [7.962, 7.968, 10.007], [7.275, 1.262, 9.785], [3.386, 0.126, 6.894], [2.555, 2.174, 10.563], [0.618, 4.875, 9.898], [2.026, 5.938, 6.058], [7.016, 10.32, 11.84], [3.722, 4.507, 15.829], [6.838, 3.764, 8.989], [6.88, 1.986, 5.2], [7.811, 8.13, 5.436], [4.512, 8.522, 8.881], [0.859, 4.606, 8.353], [4.999, 1.36, 11.263], [3.721, 2.224, 11.714], [1.22, 8.806, 6.547], [1.165, 5.807, 11.107], [5.17, 5.393, 10.365], [9.922, 4.499, 5.81], [8.8, 5.603, 5.415], [1.813, 5.718, 7.658], [5.887, 7.891, 8.363], [9.357, 4.639, 12.955], [0.43, 1.211, 12.272], [8.91, 3.324, 12.169], [4.932, 5.23, 7.814], [3.539, 5.602, 5.592], [0.901, 7.315, 10.562], [9.686, 9.587, 11.933], [0.9, 5.006, 5.294], [5.223, 9.706, 9.874], [1.692, 8.457, 9.709], [3.623, 1.482, 16.254], [0.295, 5.28, 12.372], [4.967, 3.49, 5.899], [1.839, 7.519, 5.804], [5.101, 0.74, 14.348], [8.409, 1.913, 5.776], [7.998, 6.759, 7.651], [3.024, 1.074, 8.138], [6.244, 5.233, 22.284], [7.356, 3.483, 21.994], [5.09, 0.035, 19.704], [10.077, 10.48, 21.796], [5.909, 8.719, 16.309], [7.686, 1.734, 23.808], [7.618, 5.32, 16.22], [4.877, 1.73, 23.76], [10.076, 3.476, 21.792], [3.58, 10.48, 23.383], [8.476, 4.013, 18.641], [2.108, 10.479, 21.991], [7.357, 10.485, 21.994], [10.051, 7.232, 19.557], [0.992, 1.73, 22.273], [3.373, 5.025, 19.959], [0.994, 8.73, 22.276], [2.436, 8.731, 23.805], [2.435, 1.733, 23.799], [8.832, 3.48, 23.381], [0.994, 5.229, 22.274], [10.127, 3.283, 19.653], [6.712, 0.023, 18.525], [0.627, 3.778, 17.96], [6.245, 8.734, 22.282], [5.952, 5.249, 20.07], [1.925, 5.315, 18.479], [3.17, 7.017, 18.36], [4.828, 10.483, 21.8], [4.625, 6.795, 19.77], [7.382, 1.982, 18.111], [8.831, 10.482, 23.383], [7.688, 5.231, 23.81], [2.681, 0.346, 17.543], [10.13, 1.731, 23.752], [4.878, 5.232, 23.758], [2.106, 6.98, 21.992], [6.242, 1.733, 22.283], [3.921, 9.528, 18.416], [5.756, 7.008, 18.075], [3.58, 6.979, 23.384], [3.578, 3.48, 23.383], [10.293, 0.014, 19.64], [10.075, 6.979, 21.792], [4.878, 8.73, 23.755], [5.782, 8.618, 20.164], [2.435, 5.23, 23.804], [8.952, 9.068, 19.256], [6.016, 1.879, 20.151], [8.834, 6.98, 23.384], [7.688, 8.736, 23.809], [3.666, 1.551, 19.086], [4.568, 3.368, 19.565], [0.511, 6.653, 17.955], [4.827, 6.98, 21.799], [10.13, 5.228, 23.749], [4.827, 3.48, 21.8], [2.107, 3.482, 21.987], [10.13, 8.725, 23.752], [3.418, 4.286, 17.452], [0.822, 8.746, 20.162], [8.25, 6.817, 18.671], [0.87, 1.755, 20.18], [4.165, 7.875, 16.778], [0.549, 5.238, 20.138], [7.356, 6.984, 21.999], [7.376, 8.687, 17.941], [7.001, 5.323, 18.11], [8.921, 1.554, 19.452], [8.905, 2.209, 16.782], [0.694, 0.174, 17.817], [8.605, 0.688, 14.223], [6.908, 10.067, 14.828], [1.153, 1.205, 15.172], [8.025, 8.352, 11.956], [7.096, 8.202, 13.766], [2.397, 4.233, 14.977], [1.243, 2.864, 13.817], [9.847, 0.527, 15.92], [9.521, 4.183, 16.472], [8.448, 9.524, 16.505], [8.268, 5.811, 13.11], [4.949, 3.489, 15.322], [8.789, 1.217, 12.219], [4.33, 6.084, 15.749], [2.851, 0.08, 14.331], [5.958, 3.496, 18.113], [6.567, 6.23, 14.305], [6.379, 1.452, 16.374], [5.048, 6.048, 12.911], [9.94, 4.056, 14.422], [2.906, 9.303, 16.108]]}, "structure_after_r2SCAN": {"cell_angstrom": [10.5, 10.5, 29.0], "elements": "Si O Si Si Si O O O O Si O O Si O O O O O Si O O Si O O Si Si O Si O Si O O O O Si O O Si O Si O O O Si Si O Si Si Si O Si O O O Si O O O O O O O O Si O O O O O Si O O Hf O Hf O O O O O O Hf O O O Hf Hf O Hf O O Hf Hf Hf O O Hf O Hf O O Hf Hf Hf O Hf O O O Hf O O Hf Hf Hf O O O O O O Hf O O Hf O O O O O O O O O O Hf O O Hf Hf O O O O Yb O In O O Yb In Yb O O O Yb O Yb O Yb O O O O", "tags": "00001001110001000001110011011001110110111000011011000011100110111100100022121212221221212222211121112112212222112212212112211122222111111211111111111111111111111111", "positions_angstrom": [[8.664, 9.329, 6.184], [10.185, 8.838, 6.123], [7.684, 6.596, 6.037], [7.259, 2.282, 8.463], [5.01, 1.786, 15.398], [2.057, 10.131, 6.105], [5.978, 1.662, 7.669], [2.65, 5.622, 11.48], [4.245, 3.694, 12.08], [2.848, 2.415, 8.992], [9.453, 3.037, 5.19], [3.985, 9.291, 7.58], [4.941, 5.082, 6.21], [1.462, 9.848, 10.474], [10.035, 4.465, 7.439], [1.264, 8.725, 8.169], [8.048, 9.364, 7.704], [1.68, 3.224, 8.236], [7.469, 8.053, 8.503], [1.681, 9.336, 13.01], [3.265, 7.898, 9.665], [0.731, 10.043, 11.938], [6.226, 5.941, 5.694], [8.746, 0.332, 5.574], [5.32, 4.404, 9.118], [4.229, 5.278, 11.747], [8.416, 2.32, 7.348], [6.054, 0.36, 10.629], [4.252, 3.199, 9.109], [5.539, 1.998, 6.123], [4.389, 0.881, 5.853], [2.92, 1.775, 13.066], [7.975, 7.93, 9.992], [7.264, 1.267, 9.803], [3.386, 0.126, 6.894], [2.532, 2.177, 10.566], [0.588, 4.872, 9.897], [2.026, 5.938, 6.058], [6.984, 10.306, 11.848], [3.63, 4.392, 15.774], [6.826, 3.759, 9.003], [6.88, 1.986, 5.2], [7.811, 8.13, 5.436], [4.512, 8.522, 8.881], [0.859, 4.606, 8.353], [4.967, 1.361, 11.273], [3.689, 2.234, 11.725], [1.22, 8.806, 6.547], [1.095, 5.829, 11.102], [5.116, 5.397, 10.367], [9.922, 4.499, 5.81], [8.8, 5.603, 5.415], [1.813, 5.718, 7.658], [5.887, 7.891, 8.363], [9.338, 4.599, 12.954], [0.432, 1.12, 12.321], [9.08, 3.233, 12.157], [4.932, 5.23, 7.814], [3.539, 5.602, 5.592], [0.881, 7.332, 10.529], [9.673, 9.558, 11.843], [0.9, 5.006, 5.294], [5.208, 9.71, 9.88], [1.702, 8.453, 9.693], [3.621, 1.345, 16.121], [0.143, 5.438, 12.348], [4.967, 3.49, 5.899], [1.839, 7.519, 5.804], [5.076, 0.67, 14.194], [8.409, 1.913, 5.776], [7.998, 6.759, 7.651], [3.024, 1.074, 8.138], [5.994, 5.14, 22.124], [7.105, 3.39, 21.833], [4.86, -0.041, 19.533], [9.827, 10.388, 21.636], [5.779, 8.582, 16.138], [7.436, 1.641, 23.647], [7.464, 5.282, 16.175], [4.627, 1.638, 23.599], [9.826, 3.383, 21.631], [3.329, 10.387, 23.222], [8.311, 3.969, 18.564], [1.857, 10.387, 21.83], [7.107, 10.392, 21.834], [9.837, 7.122, 19.409], [0.742, 1.637, 22.112], [3.15, 4.936, 19.838], [0.744, 8.638, 22.115], [2.185, 8.638, 23.645], [2.184, 1.64, 23.638], [8.582, 3.388, 23.22], [0.744, 5.136, 22.114], [9.936, 3.178, 19.515], [6.498, -0.046, 18.379], [0.506, 3.65, 17.869], [5.994, 8.642, 22.122], [5.712, 5.161, 19.93], [1.744, 5.212, 18.36], [2.95, 6.915, 18.201], [4.578, 10.39, 21.639], [4.397, 6.703, 19.625], [7.24, 1.907, 17.964], [8.581, 10.39, 23.222], [7.438, 5.139, 23.649], [2.49, 0.273, 17.301], [9.879, 1.638, 23.592], [4.628, 5.139, 23.598], [1.856, 6.888, 21.831], [5.991, 1.641, 22.123], [3.726, 9.451, 18.22], [5.547, 6.925, 17.967], [3.33, 6.887, 23.223], [3.327, 3.388, 23.222], [10.095, -0.092, 19.506], [9.824, 6.886, 21.632], [4.628, 8.637, 23.595], [5.539, 8.543, 20.02], [2.185, 5.137, 23.644], [8.76, 8.973, 19.113], [5.762, 1.789, 20.011], [8.584, 6.888, 23.223], [7.438, 8.644, 23.649], [3.452, 1.462, 18.887], [4.352, 3.272, 19.363], [0.229, 6.439, 17.792], [4.576, 6.888, 21.639], [9.88, 5.136, 23.588], [4.576, 3.388, 21.64], [1.857, 3.389, 21.827], [9.88, 8.633, 23.591], [3.332, 4.156, 17.415], [0.602, 8.63, 20.018], [8.024, 6.746, 18.601], [0.656, 1.648, 20.051], [4.008, 7.795, 16.657], [0.36, 5.154, 20.001], [7.106, 6.891, 21.839], [7.181, 8.623, 17.829], [6.811, 5.246, 18.035], [8.737, 1.451, 19.31], [8.822, 2.216, 16.712], [0.518, 0.051, 17.719], [8.587, 0.623, 14.154], [6.86, 9.998, 14.726], [1.187, 1.024, 15.258], [8.009, 8.337, 11.91], [7.134, 8.149, 13.714], [2.284, 4.078, 14.981], [1.129, 2.677, 13.856], [9.747, 0.472, 15.891], [9.404, 4.246, 16.425], [8.28, 9.476, 16.44], [8.093, 5.587, 13.143], [4.871, 3.417, 15.229], [8.788, 1.16, 12.128], [4.186, 5.97, 15.697], [2.895, -0.044, 14.199], [5.825, 3.397, 17.99], [6.468, 6.243, 14.295], [6.354, 1.386, 16.199], [4.941, 6.095, 12.899], [9.948, 4.056, 14.42], [2.774, 9.19, 15.939]]}, "run_times": ["melt and quench of 2 cells with the learned potential PET-MAD, 64 runs (164 atoms): 4,088 to 6,541 s each on 4 vCPUs (AMD EPYC).", "r²SCAN relaxation in VASP, 127 runs (164 atoms): 902 to 9,894 s each on 16 vCPUs (AMD EPYC, Intel Xeon).", "HSE06 single point in VASP, 4 runs (164 atoms): 1,234 to 2,274 s each on 16 vCPUs (AMD EPYC).", "r²SCAN relaxation in VASP, with no result as it passed its time limit: 24,004 s on 16 vCPUs (AMD EPYC)."]}